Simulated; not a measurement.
{"formula": "Ti2V3C4", "space_group": "C2/m", "property": "phonon-limited electrical resistivity", "method": {"name": "Harmonic phonons and their coupling to the electrons by linear response in r²SCAN, without spin–orbit coupling, and then the Boltzmann equation, whose result our own script scales to the converged plasma energy", "program": "dft", "known_error": "In our tests it gave 0.35 to 1.6 times the measured resistivities of 37 compounds, and typically 0.85 times."}, "notes": ["The mesh of phonons stands for a supercell 11 Å wide. The electrons' smearing of 0.4 eV, with which the phonons were calculated, can hide a weak charge-density wave. For the sums over the Fermi surface, the phonons and their coupling were interpolated onto a much denser mesh.", "The resistivity that is given without an axis is the inverse of the conductivity's mean over directions, the mean free path is a mean too, and the plasma energy a root mean square.", "In our tests on 20 superconductors, λ in r²SCAN was typically 1.5 times the value inferred from experiment."], "caution": "Some of these results are doubtful; see the notes after them.", "structure": {"cell": {"a": 9.797, "b": 2.959, "c": 7.273, "beta": 118.83}, "sites": [["Ti", "4i", 0.3968, 0, 0.6092], ["V", "2a", 0, 0, 0], ["V", "4i", 0.2117, 0, 0.8185], ["C", "4i", 0.2018, 0, 0.2977], ["C", "4i", 0.3971, 0, 0.0988]], "relaxed_in": "r²SCAN", "starting_structure": "a calculated one from the Alexandria database"}, "values": {"resistivity_300K_microohm_cm": 39, "principal_resistivity_300K_microohm_cm": [36, 38, 43], "directions_of_principal_resistivity": ["at 29° to a", "along b", "at 1° to c"], "resistivity_rise_300K_percent_per_K": 0.47, "resistivity_77K_microohm_cm": 2.4, "resistivity_of_8nm_wire_along_best_of_three_axes_300K_microohm_cm": 57, "current_weighted_mean_free_path_300K_nm": 5.2, "drude_lifetime_300K_fs": 14, "electronic_thermal_conductivity_by_wiedemann_franz_300K_W_per_m_K": 19, "plasma_energy_eV": 3.0, "principal_plasma_energy_eV": [2.8, 3.0, 3.3], "directions_of_principal_plasma_energy": ["at 37° to c", "at 9° to a", "along b"], "root_mean_square_fermi_speed_1e6_m_per_s": 0.29, "states_of_both_spins_at_fermi_level_per_eV_per_atom": 0.44, "electron_phonon_coupling_lambda": 0.41, "transport_electron_phonon_coupling": 0.43, "phonon_energy_below_which_half_of_the_transport_coupling_lies_meV": 34, "phonon_energy_below_which_half_of_the_resistivity_at_77K_lies_meV": 26}, "ground_state": {"method": "r²SCAN", "program": "dft", "energy_above_hull_meV_per_atom": 43, "magnetic_order": "none"}, "notes_on_the_results": {"notes": ["In μΩ cm, the resistivity is 1207 times the transport coupling, λ_tr, over the square of the plasma energy in eV, times 0.78 for how fully 300 K excites the phonons, and times 0.88 for the rest: the current favours the states that scatter least, and the bands change within kT of the Fermi level. The rise with temperature and the value at 77 K are by Ziman's formula, which at 77 K lay 10 to 80% above the full Boltzmann equation in our tests.", "The wire is a square one along b, the best of three directions at right angles, whose walls scatter every electron diffusely. Wires in other directions may differ: in our two tests on cubic metals, they gave up to 7% more in NiAl, and about twice as much in ReO₃.", "The mean free path isn't scaled to the converged plasma energy, and its convergence with the mesh for the Fermi surface wasn't checked. With an eighth of the points on the mesh for the Fermi surface, the resistivity comes out within 1%, and the wire's differs by under 1%. The full mesh's density of states is within 3% of the converged one. The phonons' own mesh wasn't refined. At q = (0, 0, 0.5), q = (0.5, 0.5, 0) and q = (1, 0, −0.5) in the reciprocal axes of the cell that is given, where a distortion would double the primitive cell, the phonons are merely interpolated, so an instability there could be missed."]}, "run_times": {"this_property": ["r²SCAN single point, 2 runs (9 atoms): 16 s (960 k-points) and 19 s (108 k-points) on 4 vCPUs (AMD EPYC).", "r²SCAN relaxation (9 atoms, 432 k-points, 2 steps): 27 s on 4 vCPUs (Intel Xeon Platinum 8124M).", "r²SCAN DFPT electron–phonon coupling with its ground state, Boltzmann resistivity and Eliashberg equations (9 atoms, 648 k-points, 24-point q-mesh, 12,288-point fine k- and q-mesh): 75 min on 60 vCPUs (Intel Xeon).", "Together these used 75 vCPU-hours."]}}